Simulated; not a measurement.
{"defect": "a dangling bond on N, backed by two Si", "passivant": "H", "place": "0.1 Å into the amorphous Si₃N₄ from interface 2, Si(001) under Si₃N₄", "stack": "Si₃N₄ on Si(001)", "series": ["H on the dangling bonds in a stack of Si₃N₄ on Si(001)"], "model": "The clean cell has 253 atoms and is 11.5 × 11.5 Å in the plane. It repeats 19 Å of Si and 10 Å of amorphous Si₃N₄, with no vacuum. In the plane the Si has r²SCAN's lattice constant (a = 5.444 Å). The film is one small network of about 2.9 g/cm³, which stands in for the glass. 12% of its atoms are H, which its band edges and permittivity leave out. The channel's atoms with one, two and three bonds to N number 1, 6 and 2 at interface 1, and 2, 5 and 3 at interface 2. The cell has one twofold N atom and one fourfold N atom. The cell is one of 48 networks that were annealed by switching bonds under a model of springs, with 18 H atoms on chosen sorts of site. The learned potential PET-MAD relaxed the lowest, and r²SCAN chose among eight for a low energy, a clean gap, a small field in the channel and a usual density. The cell was aged until 47 anneals and pushes with PET-MAD proposed nothing that r²SCAN put 0.01 eV lower. r²SCAN then relaxed its atoms and its period. A real interface has many local structures, and this is only one.", "method": "Plane-wave PAW DFT in our DFT code, with waves that fade out about a cutoff of 510 eV and end at 561, the one k-point (¼, ¼, ¼) and 0.01 eV of Gaussian smearing. The meta-GGA r²SCAN and the screened hybrid HSE06 each relaxed all the atoms, at a fixed lattice. The learned potential PET-MAD, which knows no charge, relaxed 11 starts of the bare defect and 14 with the passivant, and proposed their forms. Rough neutral single points, and then the relaxed states' orbitals, suggested which charges could be stable with the Fermi level between about -1.4 and 2.7 eV on HSE06's scale below. No charge past ±4 was tried, nor past ±2 in a cell that differs from the clean one only by an O atom or an added H. r²SCAN relaxed the likeliest forms, and any that were built by rule, with the charge +1, 0 or −1 when bare and 0 with the passivant. In each charge that the passivated one held, it also relaxed any new form among the lowest two that another learned potential found from those forms and 32 or more distortions. HSE06 relaxed the lowest of them, and further starts. Each charge's lowest state was then solved again with a free spin and a search for lower electronic states. A charge counts only if it stays at the defect, and its periodic images are removed by this study's own solution of Komsa and Pasquarello's model for layered dielectrics. The single points are only of the charges that HSE06 holds. So small a cell can't show a shallow level. A layer's band edges are calculated apart, in the same functional on a k-mesh, and lined up by the potential at its inner atoms. They are the bulk material's, and lack a thin layer's confinement, though a monolayer's are those of the lone sheet. A crystal's have r²SCAN's shift from spin–orbit coupling, which nothing else has, and a glass's lie in the tails of its bands. No energy has vibrations or temperature.", "known_errors": "Against 10 measured activation energies of H₂'s reaction with dangling bonds and of the H's loss, with zero-point terms, HSE06 was 0.35 eV off on average (16% of their size). That missed our marks, but beat predicting no change between like cases. The others' mean misses were: HISS 0.36 eV (17%), r²SCAN 0.39 eV (18%). At the Si and Ge of a channel, its barriers counted from H₂ in the gas were on average 0.33 eV too low (21%), and its energies to free an H atom 0.48 eV too high (18%). Some of the measured barriers count from H₂ dissolved in the oxide, which could move that first error by 0.1 eV (6%) either way. Those are all in Si, SiGe, SiC or SiO₂, and no other material's, passivant's or step's energy was checked. r²SCAN's anharmonic X–H stretches were on average 2.6% from 12 measured ones, some of them on free surfaces. That failed our check, as it did no better between like cases than predicting no change. Against 10 measured levels of dangling bonds at Si and SiC under SiO₂, HSE06 was 0.58 eV off on average (28% of the gap). That failed our check, as it did no better between like cases than predicting no change. On Si its +1/0 levels were on average 0.31 eV too low (28%), and its 0/−1 levels 0.13 eV too high (12%). On SiC those of a C adatom over a second-layer C, which may not be the measured centre, were 2.01 eV too high (62%). Against 46 measured levels of main-group defects in bulk crystals, placed in the middle of such stacks' channels, HSE06 gave a value for 43, and was 0.13 eV off on average (7% of the gap). That missed our marks, but beat predicting no change between like cases. Against 24 measured levels of transition metals placed likewise, HSE06 was 0.18 eV off on average (13% of the gap). That passed our check. Against 9 measured levels in insulators, which are less surely assigned, HSE06 gave a value for 7, and was 0.54 eV off on average (8% of the insulator's calculated gap), mostly too low. That missed our marks, but beat predicting no change between like cases. Against 36 measured valence offsets at insulators, HSE06 was 0.73 eV off on average (36% of their size), mostly too low. That missed our marks, but beat predicting no change between like cases. HSE06's isotropic hyperfine couplings were a median of 22% from 9 measured ones. That missed our marks, but beat predicting no change between like cases. This stack's HSE06 barrier for holes from Si into amorphous Si₃N₄, as a mean over its interfaces, is 0.43 eV (23%) under the median of 5 laboratories' measurements. This stack's HSE06 barrier for electrons from the valence edge of Si into amorphous Si₃N₄, as a mean over its interfaces, is 0.20 eV (6%) under one laboratory's measurement. At the nitride's K centre (a dangling bond on Si with three N behind it), HSE06 had the neutral's spin on that Si, as measured, at 6 of 6 sites, and the measured negative U at 2 of 6 sites (with no value at 1). The mean of its two levels was 1.22 eV too low (27% of the gap). This is no independent check. A 4×4 k-mesh moved r²SCAN's formation energies of seven defects by up to 0.03 eV (about 1%) in a stack on Si that is 12 Å wide, and a Si vacancy's by 0.18 eV (about 5%) in one of 11 Å. The search for forms had one round unless the method says two, and it can miss a lower one, above all in a glass. After one round, a harder search put some charge over 0.1 eV lower in r²SCAN in 18 of 70 random defects, by 0.55 eV on average (19% of those formation energies) and up to 1.3. After two, a third round did so in 8 of 50 others, by 0.47 eV on average (23% of those formation energies) and up to 1.0. A state with fewer than two unpaired electrons had our DFT code's light search for lower electronic states, and its standard one lowered none of 180 such states. In 139 defects, VASP's r²SCAN levels on the same structures differed by 0.02 eV on average (0.8% of the first layer's HSE06 gap). In 73 cases drawn at random, a wider search from another seed found a passivated form over 0.1 eV lower in r²SCAN for 21, by up to 3.44 eV (74% of its binding energy). In 69 cases, VASP's r²SCAN binding energy on the same structures differed by 0.03 eV on average (0.5%).", "notes": ["The passivated site is the clean stack's own, which was built round this H.", "In each charge the search preferred forms in which the passivant stays as a cap on that atom. One with other bonds can be lower.", "The lone interstitial: In HSE06's charge +1 it brings the new bonds N139–Si178 and N215–H254. In HSE06's charge −1 it brings the new bond Si176–H254.", "Bare: The defect may have further levels in its own layer's wider gap, since a charge whose orbital lies in the bands of Si can't be kept on it here.", "Bare: A level within about 1 eV of an edge of amorphous Si₃N₄ may be that of a carrier which the glass traps by itself, beside the defect.", "Bare: At a level outside the gap of Si, one of the two charges would in time give its carrier to those bands. It stays at the defect here, since this thin cell's gap is wider or its own atoms hold it.", "With the passivant: No other charge was run, as no form had an orbital at the defect that could take one in that range. This cell can't show a shallow level."], "conventions": "Edges, levels and orbitals count from each functional's own valence edge of Si, where that layer comes nearest to the bare defect, though a lone interstitial inside that layer counts from the edge at its own place. A built-in field makes that edge vary with depth, which moves any energy that changes the charge. A binding energy is what it takes to remove the passivant, and a reaction energy is negative where passivation gives energy off. An energy at an edge or at mid-gap has the Fermi level there in Si, and each defect in its lowest held charge. Atoms keep their numbers in the clean stack, added ones follow those, and z runs across the layers. Each near atom is at its periodic image nearest the defect, so a bond may cross the cell's edge. An IAO charge is an atom's charge in our DFT code's intrinsic atomic orbitals.", "band_edges_eV": {"HSE06": {"Si": {"valence": 0.0, "conduction": 1.13}, "amorphous Si₃N₄": {"valence": -1.44, "conduction": 3.01}}, "HISS": {"Si": {"valence": 0.0, "conduction": 1.41}, "amorphous Si₃N₄": {"valence": -1.72, "conduction": 3.56}}, "TASK": {"Si": {"valence": 0.0, "conduction": 1.0}, "amorphous Si₃N₄": {"valence": -1.35, "conduction": 3.16}}, "r²SCAN": {"Si": {"valence": 0.0, "conduction": 0.76}, "amorphous Si₃N₄": {"valence": -1.09, "conduction": 2.46}}, "G₀W₀ from HSE06, in the bulk crystal, on HSE06's scale, with no like correction to the defect's levels": {"known_error": "G₀W₀'s edges aren't shown to be better than the hybrids'. It has no vertex terms or vibrations, its gap of Si is 1.41 eV, or 26% over the 1.12 measured at room temperature, and a start from r²SCAN made seven crystals' gaps 6 to 15% narrower.", "Si": {"valence": -0.55, "conduction": 0.86}}}, "binding_energy_eV": {"against a free H atom": {"with both in charge 0": {"HSE06": 4.74, "HISS": 5.01, "r²SCAN": 4.45}, "at the valence edge": {"HSE06": 4.74, "HISS": 5.01, "r²SCAN": 4.45}, "at mid-gap": {"HSE06": 4.23, "HISS": 4.42, "r²SCAN": 4.07}, "at the conduction edge": {"HSE06": 3.67, "HISS": 3.72, "r²SCAN": 3.69}}, "against interstitial H, as found at one place 4.3 Å into the amorphous Si₃N₄": {"at the valence edge, where HSE06 gives that the charge +1": {"HSE06": 1.98, "r²SCAN": 1.97}, "at mid-gap, where HSE06 gives that the charge +1": {"HSE06": 2.04, "r²SCAN": 1.97}, "at the conduction edge, where HSE06 gives that the charge −1": {"HSE06": 1.87, "r²SCAN": 1.85}}}, "reaction_energy_at_mid-gap_eV": {"exchanging atoms with H₂ molecules": {"HSE06": -1.96, "HISS": -2.16, "r²SCAN": -1.74}}, "effect on the gap of Si": {"bare, it has a deep level in the gap; with the passivant, it is neutral across the gap": ["HSE06", "HISS"], "bare, it has the charge −1 across the gap, as a fixed charge or an ionised acceptor; with the passivant, it is neutral across the gap": ["r²SCAN"]}, "lowest_held_charges_as_the_Fermi_level_rises_through_that_gap": {"bare": {"HSE06": ["0", "−1"], "HISS": ["0", "−1"], "TASK": ["−1"], "r²SCAN": ["−1"]}, "passivated": {"HSE06": ["0"], "HISS": ["0"], "r²SCAN": ["0"]}}, "charge_transition_levels_eV": {"bare": {"+1/0": {"HSE06": -0.88, "HISS": -0.63, "TASK": -1.95, "r²SCAN": -1.54}, "0/−1": {"HSE06": 0.05, "HISS": 0.11, "TASK": -0.08, "r²SCAN": 0.0}}, "passivated": "No deep level was found."}, "agreement_of_the_functionals": {"spread_of_the_binding_energy_at_mid-gap": "0.35 eV, or 8% of HSE06's binding energy", "all_give_the_reaction_with_the_elements_one_sign": true, "all_give_one_effect_on_the_gap": false}, "bare_at_mid-gap_in_HSE06": [{"charge": "−1", "net_spin_moment_mu_B": 0, "atoms": [{"atom": "N125", "bonds_angstrom": {"Si195": 1.634, "Si6": 1.636}, "bond_angles_degrees": [124.1], "iao_charge": -1.14, "iao_charge_in_the_clean_stack": -1.01}], "largest_move_of_a_host_atom_angstrom": {"within 5 Å": 0.18, "beyond": 0.05}, "included_correction_for_periodic_images_eV": 0.09}], "passivated_in_HSE06": [{"charge": "0", "net_spin_moment_mu_B": 0, "atoms": [{"atom": "N125", "bonds_angstrom": {"H126": 1.026, "Si195": 1.704, "Si6": 1.72}, "bond_angles_degrees": [112.8, 114.8, 125.8], "iao_charge": -1.01, "iao_charge_in_the_clean_stack": -1.01}, {"atom": "H126", "bonds_angstrom": {"N125": 1.026}, "iao_charge": 0.31, "iao_charge_in_the_clean_stack": 0.31}], "distances_across_the_defect_angstrom": {"N125–H126": 1.03}, "largest_move_of_a_host_atom_angstrom": {"within 5 Å": 0.0, "beyond": 0.0}, "included_correction_for_periodic_images_eV": 0.0, "near_atoms_angstrom": {"H126": [0.17, -0.48, -0.03], "N125": [-0.17, 0.48, 0.03], "Si195": [0.99, 1.62, -0.48], "Si6": [-1.39, 0.75, 1.21], "N247": [1.44, -2.14, -0.25], "H124": [2.66, -0.21, -0.53], "Si15": [-1.05, -1.14, 2.57], "N202": [1.53, 1.43, -2.15], "N244": [-2.99, 0.89, 0.46], "N135": [0.2, 3.12, -0.46], "Si185": [0.41, -3.08, -1.12], "N203": [-1.01, -2.46, -1.97], "Si123": [2.72, 0.27, -1.91], "Si7": [2.89, 1.5, 0.97], "N198": [-2.36, 0.67, -2.37], "Si169": [-3.15, 1.59, -1.09], "Si5": [-1.4, -3.19, 1.4], "Si9": [2.67, -2.6, 0.79], "Si14": [-1.15, 2.76, 2.5]}}], "hydrogen's_vibrations_in_r²SCAN": {"charge": "0", "stretches_with_only_that_bond's_atoms_moving_per_cm": [{"bond": "N125–H126", "length_angstrom": 1.027, "with_H": {"harmonic": 3256, "anharmonic_fundamental": 3021}, "with_D": {"harmonic": 2379, "anharmonic_fundamental": 2255}}], "harmonic_modes_of_its_H_with_all_other_atoms_held_per_cm": [657, 1191, 3152], "their_zero_point_energy_eV": {"H": 0.31, "D": 0.219}}, "run_times": ["r²SCAN relaxation in our DFT code, 36 runs (252 to 254 atoms): 48 to 450 s each on 16 vCPUs (AMD EPYC, AMD EPYC 9755, Intel Xeon).", "search of the defect's forms with the learned potential PET-MAD, 4 runs (252 to 254 atoms): 232 to 320 s each on 16 vCPUs (AMD EPYC).", "r²SCAN single point with a search for lower states in our DFT code, 8 runs (252 to 254 atoms): 74 to 457 s each on 16 vCPUs (AMD EPYC, Intel Xeon).", "r²SCAN rough single points on the proposed forms in our DFT code, 8 runs (252 to 254 atoms): 41 to 171 s each on 16 vCPUs (AMD EPYC, Intel Xeon).", "HSE06 relaxation in our DFT code, 6 runs (253 to 254 atoms): 264 to 1,405 s each on 16 vCPUs (AMD EPYC, Intel Xeon).", "HSE06 single point with a search for lower states in our DFT code, 4 runs (253 to 254 atoms): 389 to 1,078 s each on 32 vCPUs (AMD EPYC, Intel Xeon).", "HSE06 relaxation in our DFT code, 5 runs (252 to 253 atoms): 17 to 40 s each on one H200.", "HSE06 single point with a search for lower states in our DFT code, 4 runs (252 to 253 atoms): 27 to 47 s each on one H200.", "HISS single point with a search for lower states in our DFT code, 4 runs (252 to 253 atoms): 47 to 71 s each on one H200.", "HISS single point with a search for lower states in our DFT code (253 atoms): 376 s on 32 vCPUs (AMD EPYC).", "TASK single point with a search for lower states in our DFT code, 4 runs (252 to 253 atoms): 80 to 224 s each on 16 vCPUs (AMD EPYC).", "relaxations with a learned potential, and not DFT, 7 runs (253 to 254 atoms): 4 to 14 s each on one shared H100.", "r²SCAN displacements of hydrogen in our DFT code (253 atoms): 240 s on 16 vCPUs (AMD EPYC)."]}